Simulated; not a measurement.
{"formula": "In2GeS4", "space_group": "C2/m", "property": "band gap", "method": {"name": "HSE06, without phonons or spin–orbit coupling, but for the values that name the coupling", "program": "dft", "known_error": "In our tests on 150 semiconductors to which it gave 1 to 4 eV, HSE06 missed the measured gap by 0.3 eV on average, and was up to about 1 eV too narrow in ionic ones."}, "notes": ["HSE06's band edges were sought on its k-mesh, at points where the ground state's bands lie at or near their edges, and where its own levels pointed to a narrower gap. So a place that symmetry doesn't fix is usually taken from those bands, and is only rough.", "Coordinates of k are in the reciprocal axes of the conventional cell."], "caution": "The crystal's structure or ground state is in some doubt; see the notes after the results.", "structure": {"cell": {"a": 13.735, "b": 3.85, "c": 6.51, "beta": 114.57}, "sites": [["In", "4i", 0.2741, 0, 0.2865], ["Ge", "2a", 0, 0, 0], ["S", "4i", 0.1263, 0, 0.4474], ["S", "4i", 0.3612, 0, 0.007]], "relaxed_in": "r²SCAN", "starting_structure": "a calculated one from the Alexandria database"}, "values": {"band_gap_eV": 1.15, "gap_type": "indirect", "valence_top_at": "zone-boundary point k = (1, 0, −0.5)", "conduction_bottom_at": "zone-boundary point k = (0.5, 0.5, −0.5)", "least_direct_gap_eV": 1.73, "least_direct_gap_at": "near k = (0.88, 0, −0.37)", "band_gap_with_spin_orbit_eV": 1.15}, "ground_state": {"method": "r²SCAN", "program": "dft", "energy_above_hull_meV_per_atom": 80, "band_gap_eV": 0.77, "magnetic_order": "none"}, "notes_on_the_results": {"notes": ["Spin–orbit coupling doesn't change the gap in r²SCAN on this structure, and so is taken not to change HSE06's.", "The remaining notes are on the crystal's structure and ground state.", "Another structure of this formula, one built by analogy with a form of PbIn₂S₄, in space group Pnma, lies 38 meV per atom below the crystal."]}, "run_times": {"this_property": ["HSE06 single point with band energies (7 atoms, 108 k-points, bands at 8 k-points): 13 s on 16 vCPUs (AMD EPYC).", "r²SCAN+SOC single point with band energies (7 atoms, 96 k-points, with a search for the band edges over many further k-points): 9 s on 16 vCPUs (AMD EPYC).", "Together these used 5.9 vCPU-minutes.", "Of these, the runs added for a study of the band edges with spin–orbit coupling (methods run: r²SCAN+SOC) used 2.4 vCPU-minutes.", "A calculation may also rest on runs that weren't added for it."]}}